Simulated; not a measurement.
{"formula": "RbSnF3", "space_group": "Pmmn", "property": "Mössbauer parameters", "of": {"nucleus": "119Sn"}, "method": {"name": "r²SCAN+rVV10", "program": "dft", "known_error": "In our tests its isomer shifts missed 27 measured ones by 0.12 mm/s on average, and its splittings were typically a quarter off, and too large for tin(II)."}, "notes": ["The parameters are for atoms at rest. Velocities are for the γ ray of 23.87 keV. The splitting has the sign of eQVzz, for the excited level's tabulated quadrupole moment Q of −132 mb (Stone, IAEA, INDC(NDS)-0833, 2021).", "The isomer shift is against CaSnO₃ or SnO₂, from the density at the nucleus by a straight line that is fitted to the measured shifts of 27 sites. How well it ranks similar crystals hasn't been tested.", "Spin–orbit coupling is left out, which can move the gradients at and beside Sn. In our tests it moved some heavy elements' by next to nothing, and Bi's in Bi₂Se₃ by over half.", "The remaining notes are on the crystal's structure and ground state.", "The gap of a halide in r²SCAN+rVV10 is typically 25 to 35% too narrow, by our tests."], "caution": "The crystal's structure or ground state is in some doubt; see the notes after the results.", "structure": {"origin_choice": 2, "cell": {"a": 4.34, "b": 6.101, "c": 7.818}, "sites": [["Rb", "2a", 0.25, 0.25, 0.124], ["Sn", "2a", 0.25, 0.25, 0.626], ["F", "2b", 0.25, 0.75, 0.302], ["F", "4e", 0.25, 0.0159, 0.8098]], "relaxed_in": "r²SCAN+rVV10", "starting_structure": "a calculated one from the Alexandria database"}, "values": {"sites": {"Sn": {"isomer_shift_mm_per_s": 2.83, "quadrupole_splitting_mm_per_s": 2.29, "Vzz_1e21_V_per_m2": -27.5, "asymmetry": 0.16, "Vzz_axis": "along c"}}}, "ground_state": {"method": "r²SCAN+rVV10", "program": "dft", "energy_above_hull_meV_per_atom": 17, "magnetic_order": "none"}, "notes_on_the_results": {"notes": ["By Löwdin's projections, Sn's valence shell holds 1.64 s and 1.28 p electrons, of which the p orbital along the axis of Vzz holds 0.63 electrons, and the two across it 0.33 each on average. These counts move charge from anions to cations, so they compare only between sites with like neighbours, and to about 0.03 electron. In our tests such counts followed large changes of a gradient, but not always those of about 10%. In a few test crystals an s electron was worth about +3.6 mm/s of shift, and a p electron −0.4.", "The remaining notes are on the crystal's structure and ground state.", "The crystal's relaxation moved far from the starting structure.", "The crystal's relaxation began in space group P2_1/m with 10 atoms in the primitive cell, and ended within 0.03 Å of the higher symmetry of space group Pmmn.", "Another structure of this formula, a measured one (COD 1562485) in space group P2_1/c, lies 11 meV per atom below the crystal."]}, "run_times": {"this_property": ["r²SCAN+rVV10 single point with electric field gradients (10 atoms, 200 k-points): 14 s on 16 vCPUs (Intel Xeon).", "r²SCAN+rVV10 single point (10 atoms, 200 k-points): 9 s on 16 vCPUs (Intel Xeon).", "Together these used 6.1 vCPU-minutes."]}}